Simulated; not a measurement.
{"formula": "RhPSe", "space_group": "P2_13", "property": "point defect", "of": {"defect": "O on Se's site"}, "method": {"name": "r²SCAN supercell at one k-point, searched from several starting structures in PBEsol, corrected for its size, and set against HSE06's band edges", "program": "VASP 6.6.1, with our DFT code for the band edges and the permittivity, and pydefect 0.10.1 for the correction", "known_error": "This sort of defect wasn't checked systematically, but donors' levels deeper than 0.1 eV were 0.4 eV from measured ones on average, and anion vacancies' 0.6 eV; formation energies were 0.5 eV off for Schottky and Frenkel pairs, nearly all in halides, and a like calculation of neutral oxygen vacancies was 0.8 eV off."}, "notes": ["O₂ is taken as no richer than at 1000 K and 1 bar, and all else is at 0 K.", "An electron that might trap itself beside it wasn't sought. Only the nearest neighbours are listed, so longer bonds may be left out.", "The remaining notes are on the crystal's structure and ground state.", "A real form can lie above another if it is made at high pressure or temperature. DFT can also misrank two forms, as r²SCAN puts rutile above anatase, and hcp Co above bcc.", "The gap in r²SCAN is typically 20 to 30% too narrow, by our tests."], "values": {"host_band_gap_eV": 1.85, "stable_charges": [0], "transition_levels": [], "formation_energy_with_fermi_level_at_valence_band_top_eV": {"0": 1.61}, "formation_energy_with_fermi_level_in_mid_gap_eV": 1.61, "growth_for_these_energies": {"favours_the_defect": "most", "chemical_potentials_from_elements_at_0_K_eV": {"O": -2.71, "Se": -0.63}, "in_equilibrium_with": ["solid RhP₂ from the Materials Project", "solid P₂O₅ from the Materials Project", "solid Rh₂P from the Materials Project"]}}, "structure": {"cell": {"a": 5.826}, "sites": [["Rh", "4a", 0.0138, 0.0138, 0.0138], ["P", "4a", 0.6135, 0.6135, 0.6135], ["Se", "4a", 0.3847, 0.3847, 0.3847]], "relaxed_in": "r²SCAN", "starting_structure": "a calculated one from the Materials Project"}, "ground_state": {"method": "r²SCAN", "program": "our DFT code", "energy_above_hull_meV_per_atom": 20, "magnetic_order": "none"}, "notes_on_the_results": {"notes": ["Charges from +2 to −2 were calculated, in a supercell of 48 atoms whose images lie 10.1 Å apart. There, at one mean-value k-point, away from Γ, VASP relaxed 15 defect structures with PBEsol, and then, with r²SCAN, the best at each charge that the defect held. A relaxation stops, often at its first step in the second functional, once it is predicted to gain under 4 meV more in the first or 8 meV in the second, and that gain is counted. One that runs out of steps may have up to 50 meV left. The size correction (after Kumagai and Oba) uses a static permittivity of 20.", "Aligned by the mean electrostatic potential, HSE06's valence-band top lies 0.29 eV below r²SCAN's, and its conduction-band bottom 0.18 eV above r²SCAN's, whose gap is 1.38 eV with the supercell's settings. Unless it is said below, a deep level stays put while those edges move, so its depth changes by that edge's shift.", "The defect is neutral at every Fermi level, with no level in the gap.", "At a charge of 0, it has 1 P at 1.64 Å and 3 Rh at 2.57 to 2.63 Å, where Se had 1 P at 2.31 Å and 3 Rh at 2.51 Å, and lies 0.4 Å off the site.", "The remaining notes are on the crystal's structure and ground state.", "The crystal lies 20 meV per atom above another structure of this formula, one from Alexandria in space group Pca2_1."]}, "run_times": {"this_property": ["Our DFT code, r²SCAN single point (12 atoms, 54 k-points): 7 s on 4 vCPUs (AMD EPYC).", "Our DFT code, HSE06 single point with band energies (12 atoms, 5×5×5 k-mesh, bands at 3 k-points): 1.7 min on 16 vCPUs (AMD EPYC).", "Our DFT code, r²SCAN single point with band energies (12 atoms, 5×5×5 k-mesh, bands at 4 k-points): 11 s on 4 vCPUs (AMD EPYC).", "Our DFT code, r²SCAN DFPT Γ-point phonons, permittivity and Born charges with their ground state (12 atoms, 5×5×5 k-mesh, further k-points of its own for the field's response): 39 s on 16 vCPUs (AMD EPYC).", "pydefect, finite-size charge corrections, 12 runs: 2 to 3 s each on 4 vCPUs, summing to 26 s.", "Its runs, timed or not, include those on the perfect crystal, and any on an element, but not those behind its hull of competing phases."]}}